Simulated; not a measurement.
{"formula": "C10H8Er2N4O14S", "space_group": "C2/c", "property": "orbital make-up of the electronic states", "method": {"name": "r²SCAN+rVV10, with Löwdin's projections of the states", "program": "our DFT code", "known_error": "In our tests on 61 crystals, our DFT code and VASP agreed within 0.05 eV on a centre and 1 point on a share nine times in ten, but another choice of orbitals often changes a share by 10 to 60% of itself, and typically moves a centre by 0.1 eV, or by 0.3 for an early metal's d and 0.7 for a metal's p."}, "notes": ["Our DFT code projects the states on free atoms' orbitals, made orthogonal by Löwdin's method, and our own script averages over energy, so counts and shares are approximate.", "A shell's centre is the mean energy of the middle 80% of its filled states, over all its element's atoms, and its marks are the means around their 10% and 90% points. Its count includes its share of the bonds, so a formally empty shell has one too.", "Energies are from the valence-band top, and states are counted down to −12 eV. A shell may have gaps between its marks, so its centre is a mean and needn't be a level. Weight in a distant band can pull a mark far out, and the centre too.", "The shares of the highest filled and the lowest empty state are means over any states that are degenerate with them. Those within 0.3 eV can differ, since a flatter band nearby can outweigh that state.", "The rest of the states lies in shells that aren't named, such as most elements' outer s, or in no orbital, as between the atoms. Most metals' empty p shells aren't projected on, so their neighbours' counts and shares take in part of that weight.", "The d shell of Er is wide enough to take in part of the neighbours' states, so its weight in the filled states can be too high.", "The remaining notes are on the crystal's structure and ground state.", "Er is calculated as trivalent, with its 4f electrons held in the core, so their moment and levels are left out. Its PAW file is pslibrary's, regenerated with an added f projector that was set by agreement with VASP.", "The gap in r²SCAN+rVV10 is usually too narrow, but the 4f levels that are left out, above all Pr's and Tb's, can really lie inside a wide gap, and make the real one narrower still."], "caution": "Some of these results are doubtful; see the notes after them.", "values": {"filled_shells": {"Er 5d": {"electrons_per_atom": 1.2, "centre_eV": -4.11, "lower_mark_eV": -7.5, "upper_mark_eV": -1.4}, "C 2p": {"electrons_per_atom": 2.3, "centre_eV": -5.48, "lower_mark_eV": -10.4, "upper_mark_eV": -0.5}, "O 2p": {"electrons_per_atom": 4.8, "centre_eV": -3.21, "lower_mark_eV": -7.1, "upper_mark_eV": -0.8}, "N 2p": {"electrons_per_atom": 3.6, "centre_eV": -4.82, "lower_mark_eV": -10.2, "upper_mark_eV": -1.4}, "H 1s": {"electrons_per_atom": 0.5, "centre_eV": -7.07, "lower_mark_eV": -10.1, "upper_mark_eV": -4.4}, "S 3p": {"electrons_per_atom": 1.2, "centre_eV": -6.43, "lower_mark_eV": -6.8, "upper_mark_eV": -4.8}}, "shares_within_0.3_eV_of_the_valence_band_top_percent": {"C 2p": 61, "O 2p": 32, "N 2p": 5, "the rest": 1}, "shares_within_0.3_eV_of_the_conduction_band_bottom_percent": {"C 2p": 56, "O 2p": 27, "N 2p": 11, "Er 5d": 2, "the rest": 3}, "shares_of_the_highest_filled_state_percent": {"C 2p": 65, "O 2p": 28, "N 2p": 6, "the rest": 1}, "shares_of_the_lowest_empty_state_percent": {"C 2p": 58, "O 2p": 25, "N 2p": 11, "Er 5d": 2, "the rest": 3}}, "structure": {"cell": {"a": 20.683, "b": 6.544, "c": 12.877, "beta": 107.04}, "sites": [["Er", "8f", 0.1476, 0.0783, 0.2892], ["C", "8f", 0.0836, 0.4825, 0.0935], ["C", "8f", 0.1259, 0.3877, 0.9625], ["C", "8f", 0.132, 0.2319, 0.0376], ["C", "8f", 0.1545, 0.4129, 0.8707], ["C", "8f", 0.163, 0.0276, 0.0477], ["O", "8f", 0.0429, 0.0921, 0.7007], ["O", "8f", 0.0482, 0.1624, 0.3319], ["O", "8f", 0.1639, 0.4093, 0.341], ["O", "8f", 0.1703, 0.256, 0.8277], ["O", "8f", 0.1709, 0.058, 0.6395], ["O", "8f", 0.1794, 0.057, 0.4726], ["O", "8f", 0.2385, 0.4023, 0.6787], ["N", "8f", 0.0948, 0.4569, 0.5004], ["N", "8f", 0.1065, 0.2947, 0.1194], ["H", "8f", 0.0599, 0.4204, 0.6396], ["H", "8f", 0.0803, 0.3226, 0.4602], ["H", "8f", 0.2134, 0.2738, 0.6525], ["H", "8f", 0.2203, 0.4465, 0.7364], ["S", "4e", 0, 0.0319, 0.25]], "relaxed_in": "r²SCAN+rVV10", "starting_structure": "a measured one from the Crystallography Open Database"}, "ground_state": {"method": "r²SCAN+rVV10", "program": "our DFT code", "energy_above_hull_meV_per_atom": 98, "magnetic_order_without_4f_moments": "none"}, "notes_on_the_results": {"notes": ["What a shell has below the lowest energy that is counted, as in the 2s bands of N, O and F, is left out, so its count can be short. That limit may run through a band here, so the marks and centres of C 2p, N 2p and H 1s may depend on it."]}, "run_times": {"this_property": ["Our DFT code, r²SCAN+rVV10 single point with density of states (78 atoms, 48 k-points, 405-point k-mesh for the density of states): 5.7 min on 16 vCPUs (AMD EPYC)."]}}